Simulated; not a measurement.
{"formula": "CaMoF6", "space_group": "R-3", "property": "lattice thermal conductivity", "of": {"temperature_K": 600}, "method": {"name": "the phonons' Boltzmann equation with three-phonon, four-phonon and isotope scattering but none by spins, and wave-like tunnelling between branches, on forces from r²SCAN+U", "program": "The DFT code, phono3py 4.13 and FourPhonon 1.3, with our own scripts for the force constants", "known_error": "Our test against measurement left out runs that failed such a check."}, "notes": ["The crystal is taken as perfectly ordered, and any mixing of its elements on one kind of site, as in a solid solution, would usually lower the conductivity, and greatly if their masses differ widely.", "The forces are those of the ferromagnetic state that was calculated, at 0 K. Heat that the spins carry is left out, and so is their scattering of phonons. That scattering would lower the lattice's part, above all where the spins are disordered. In our test at 300 K, MnF₂, MnO and MnTe, and NiO and Fe₂O₃ with a U, came out at 0.7 to 1.4 times their measured conductivities, but Cr₂O₃ at 3.4 times.", "Wavevectors q are in the reciprocal axes of the conventional cell.", "The remaining notes are on the crystal's structure and ground state.", "The gap in r²SCAN+U may be too narrow, but a U on Mo or W can also open a gap in a crystal that is really a metal.", "r²SCAN+U can choose the wrong magnetic order, or give one to a crystal that really has none."], "caution": "Some of these results are doubtful; see the notes after them.", "values": {"conductivity_W_per_m_K": null}, "structure": {"cell": {"a": 5.478, "c": 15.049}, "sites": [["Ca", "3a", 0, 0, 0], ["Mo", "3b", 0, 0, 0.5], ["F", "18f", 0.0274, 0.4022, 0.2448]], "relaxed_in": "r²SCAN+U (U = 2.7 eV on Mo)", "starting_structure": "a calculated one from the Materials Project"}, "ground_state": {"method": "r²SCAN+U", "program": "dft", "energy_above_hull_meV_per_atom": 0, "magnetic_order": "ferromagnetic", "kind_of_order_is_decided_in_this_method": false}, "notes_on_the_results": {"notes": ["Those differ slightly, which adds to the error of any difference between the runs, and can by itself fail a check.", "The conductivity isn't settled, since the fitted force constants miss the cubic forces by 38.1%, where the limit is 25%. That is a failure of the fit, which in a magnet or a metal can come of the electrons changing their state as the atoms move.", "In displacements as large as thermal motion's at 600 K the cubic forces are 34.2% of the harmonic ones, and we trust force constants of the lattice at rest only up to 30%. Its phonons' widths are on average 23.9% of their frequencies, counting none as over 100%, where we trust this perturbation theory only up to 8%. Without four-phonon scattering, whose calculated rates are unsure once they are so high, the mean width would be 14.8%. The solution itself came to 1.12 W/(m K), as a mean over directions. That and the figures below may be far off, and count as no values. In our tests, crystals that were too anharmonic mostly came out at 0.4 to 0.9 times their measured conductivities, but CuI at 4 times. The force constants were fitted to the forces in 170 randomly displaced supercells, with Born charges found by perturbation theory with PBEsol+U, on the crystal as relaxed in that, with a U of 4.38 eV on Mo.", "By direction, the solution came to 1.06 W/(m K) in the plane of a and b, and 1.25 along c.", "The heat capacity is 2.44 MJ/(m³ K). In displacements as large as classical thermal motion's, the cubic forces are 34% of the harmonic ones. The strongest bonds set that figure, which says little of a loosely held atom. Over all the modes, most of which carry little heat, the phonons' widths are on average 23.9% of their frequencies, and would be 14.8% without four-phonon scattering. Four-phonon collisions make 36% of the scattering of those that carry the heat.", "Half of the heat is carried by phonons below 57 cm⁻¹, and nine tenths below 308, in a spectrum that reaches 661 and whose widest gap runs from 452 to 508. Half is carried by free paths of over 0.73 nm, in modes that hold 5.9% of the heat capacity. Half is carried by phonons that are faster than 2.4 km/s, and half by those that live longer than 0.35 ps. These medians follow whichever modes still carry the heat, so more scattering can raise them.", "By frequency, in steps of 100 cm⁻¹ from zero, the shares of the heat are 60, 10, 19, 5, 1 and 4%, with 2% above 600. By branch, counted from the lowest at each wavevector, the first 6 carry 25, 21, 12, 1, 1 and 4%, and the other 18 together 36%.", "These are the 8 modes with the largest shares of the heat on this mesh of 1,089 wavevectors, each with its number of equivalent wavevectors, its frequency, speed and lifetime, and their joint share: branch 2 at q = (1/11, 0, 0), ×6, 14 cm⁻¹, 2.8 km/s, 4.1 ps, 2.3%; branch 3 at q = (1/11, 0, 0), ×6, 21 cm⁻¹, 3.3 km/s, 2.4 ps, 1.9%; branch 2 at q = (0, 1/11, 1/3), ×6, 17 cm⁻¹, 2.4 km/s, 3.0 ps, 1.3%; branch 3 at q = (0, 0, 1/3), ×2, 21 cm⁻¹, 3.0 km/s, 3.8 ps, 1.2%; branch 3 at q = (1/11, 0, 1/3), ×6, 29 cm⁻¹, 3.5 km/s, 1.1 ps, 1.0%; branch 1 at q = (1/11, 0, 0), ×6, 9 cm⁻¹, 1.7 km/s, 4.2 ps, 0.9%; branch 1 at q = (0, 1/11, 1/3), ×6, 13 cm⁻¹, 2.0 km/s, 2.8 ps, 0.9%; branch 2 at q = (2/11, −1/11, 1/3), ×6, 28 cm⁻¹, 3.2 km/s, 1.3 ps, 0.7%. The modes nearest Γ also stand for the longer waves that the mesh misses, so their shares, and those of the lowest frequencies, depend on the mesh. The four-phonon rates are sampled at random, so the lifetime and share of a mode that is scattered mostly that way can be far off.", "It would be 25% higher without four-phonon scattering, the same with one isotope of each element, and 1% lower by relaxation times, which treat every collision as resisting the flow. Tunnelling between modes gives 65% of it, or 0.73 W/(m K), which is left out of the shares of the heat above. In grains of 100 nm, whose walls scatter every phonon, it is 1.12 W/(m K), or 100% as much. That includes 0.73 W/(m K) of tunnelling, which was calculated again with the walls' scattering added to the modes' widths. Of the heat in those grains, tunnelling aside, half is carried below 58 cm⁻¹ and nine tenths below 310, and the lowest three branches carry 57%. With tunnelling, the conductivity within such a grain is 1.06 W/(m K) along a, 1.06 along b and 1.24 along c. Tunnelling isn't calculated again for the mean values without four-phonon scattering and with one isotope of each element, but is held at 0.73 W/(m K).", "By the fitted force constants, the lowest optical mode at Γ is 85 cm⁻¹, with 100% of its kinetic energy on F; and the lowest mode of the waves that double the cell, at q = (0, 1/2, 1), is 35 cm⁻¹, moving the atoms mostly perpendicular to c, with 43% of its kinetic energy on Mo, 42% on F and 15% on Ca. Under 40 cm⁻¹ the fit can be off by tens of cm⁻¹, and can hide a weak instability. A mode can be low because its atoms are heavy, so these shares needn't show which atom is held most loosely.", "At 600 K its phonons are strongly damped. Heat then also shifts their frequencies, which is left out, and can change the value by a third or more.", "A separate calculation of its harmonic spectrum, by frozen waves, found no imaginary mode at its own wavevectors.", "The remaining notes are on the crystal's structure and ground state.", "The magnetic order is undecided, since the lowest states are too close to rank with confidence.", "The gap depends on the order: in r²SCAN+U and on the same k-points, another state, with opposed spins and no net moment, has a gap that is 0.09 eV wider."]}, "run_times": {"this_property": ["Drawing of randomly displaced supercells: 1 s on 4 vCPUs (AMD EPYC).", "r²SCAN+U single point, 145 runs (spin-polarised): from 15 s (24 atoms, 18 k-points) to 2.0 min (32 atoms, 12 k-points) on 16 vCPUs, summing to 98 min.", "r²SCAN+U single point, 28 runs (24 atoms, 12 k-points, spin-polarised): 21 s to 2.4 min each on 4 vCPUs (AMD EPYC), summing to 27 min.", "r²SCAN+U single point (32 atoms, 12 k-points, spin-polarised): 5.5 min on 16 vCPUs (AMD EPYC).", "PBEsol+U single point, 5 runs (8 atoms, spin-polarised): from 5 s (81 k-points) to 14 s (320 k-points) on 4 vCPUs (AMD EPYC), summing to 36 s.", "PBEsol+U search for the lowest filling of the orbitals, 2 runs (8 atoms, spin-polarised, light settings): 3 s (16 k-points) and 7 s (25 k-points) on 4 vCPUs (AMD EPYC).", "PBEsol+U relaxation (8 atoms, 81 k-points, spin-polarised, 10 steps): 17 s on 4 vCPUs (AMD EPYC).", "PBEsol+U single point with band energies, 2 runs (8 atoms, 320 k-points, spin-polarised): 15 s (bands at 80 k-points) and 17 s (bands at 41 k-points) on 4 vCPUs (AMD EPYC).", "PBEsol+U DFPT permittivity and Born charges with their ground state (8 atoms, 5×5×5 k-mesh, further k-points of its own for the field's response, spin-polarised): 34 s on 16 vCPUs (AMD EPYC).", "phono3py and FourPhonon, phonon Boltzmann transport with three-phonon scattering and randomly sampled four-phonon processes, after a fit of force constants to given forces (8 atoms, 1,089 three-phonon q-points): 3.8 min on 16 vCPUs (AMD EPYC).", "Together these used 31 vCPU-hours."]}}